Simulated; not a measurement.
{"formula": "C15H10BrNO2", "space_group": "Cc", "property": "spin–orbit splittings at the band edges", "method": {"name": "r²SCAN with spin–orbit coupling", "program": "dft", "known_error": "In our tests on 11 semiconductors with no atom heavier than tellurium, r²SCAN's split-off energies were typically 5% under the measured ones (in Carrier and Wei, arXiv:cond-mat/0403409), while its gaps are usually too narrow, and its spin splittings have had only one test against measurement (Sakano et al., arXiv:1205.3005)."}, "notes": ["The bands, and so the gap, were made self-consistent with spin–orbit coupling, with no atom moved.", "Coordinates of k are in the reciprocal axes of the conventional cell.", "The remaining notes are on the crystal's structure and ground state.", "In a crystal of molecules, the gap in r²SCAN+rVV10 was typically 35 to 45% narrower than by G₀W₀ in our tests."], "values": {"r²SCAN_gap_without_the_coupling_eV": 3.09, "r²SCAN_gap_with_the_coupling_eV": 3.09, "valence_top_at": "near k = (0.04, 0.04, 0)", "conduction_bottom_at": "zone-boundary point k = (0.5, 0.5, 0.5)", "valence_spin_splitting_meV": 1, "valence_spin_splitting_coefficient_α_eV_Å": "under 0.05", "conduction_spin_splitting_meV": 0, "conduction_spin_splitting_coefficient_α_eV_Å": "under 0.05"}, "structure": {"cell": {"a": 24.704, "b": 6.565, "c": 7.62, "beta": 89.57}, "sites": [["C", "4a", 0, 0.088, 0], ["C", "4a", 0.0107, 0.3919, 0.8227], ["C", "4a", 0.0325, 0.2408, 0.9289], ["C", "4a", 0.1101, 0.2205, 0.1295], ["C", "4a", 0.132, 0.2628, 0.8455], ["C", "4a", 0.1785, 0.2529, 0.9371], ["C", "4a", 0.2352, 0.2543, 0.8901], ["C", "4a", 0.2534, 0.3625, 0.7424], ["C", "4a", 0.2727, 0.147, 0.9921], ["C", "4a", 0.3078, 0.3606, 0.6959], ["C", "4a", 0.3271, 0.1464, 0.9444], ["C", "4a", 0.3448, 0.2526, 0.7965], ["C", "4a", 0.423, 0.2676, 0.3506], ["C", "4a", 0.4452, 0.4139, 0.4614], ["C", "4a", 0.456, 0.1153, 0.2814], ["H", "4a", 0.0175, 0.0285, 0.5826], ["H", "4a", 0.0358, 0.5151, 0.7747], ["H", "4a", 0.225, 0.4502, 0.6661], ["H", "4a", 0.2591, 0.0635, 0.1069], ["H", "4a", 0.3211, 0.4458, 0.5815], ["H", "4a", 0.3557, 0.0615, 0.023], ["H", "4a", 0.3873, 0.254, 0.7608], ["H", "4a", 0.3803, 0.2727, 0.3187], ["H", "4a", 0.4199, 0.467, 0.0166], ["H", "4a", 0.4397, 0.0003, 0.1945], ["O", "4a", 0.0864, 0.2032, 0.2686], ["O", "4a", 0.165, 0.227, 0.1133], ["N", "4a", 0.0889, 0.2417, 0.9645], ["Br", "4a", 0.1218, 0.2652, 0.6046]], "relaxed_in": "r²SCAN+rVV10", "starting_structure": "a measured one from the Crystallography Open Database"}, "ground_state": {"method": "r²SCAN+rVV10", "program": "dft", "energy_above_hull_meV_per_atom": 282, "magnetic_order": "none"}, "notes_on_the_results": {"notes": ["Without the coupling, neither edge is a threefold level that lies clear of the other bands, so no split-off energy is given.", "Spins at the valence edge: the band's two branches lie 1.3 meV apart. The edge lies 0.041 Å⁻¹ from Γ, where time reversal makes them meet, and under 1 meV higher than the band there. Near Γ they have no splitting that is linear in k, or one with a coefficient under 0.05 eV Å. The fit gives about 0.016, which is too small to be resolved here.", "Spins at the conduction edge: the band's two branches lie within 1 meV of each other. Near the zone-boundary point k = (0.5, 0.5, 0.5) they have no splitting that is linear in k, or one with a coefficient under 0.05 eV Å.", "The remaining notes are on the crystal's structure and ground state.", "Its volume ends 7% smaller than in the measured structure from which it began. The calculation leaves out thermal and zero-point expansion."]}, "run_times": {"this_property": ["r²SCAN single point, 2 runs (58 atoms): 23 s (25 k-points) and 49 s (72 k-points) on 16 vCPUs (Intel Xeon).", "r²SCAN single point with band energies, 2 runs (58 atoms, 25 k-points): 12 s (bands at 18 k-points) and 19 s (bands at 48 k-points) on 16 vCPUs (AMD EPYC).", "r²SCAN+SOC single point with band energies (58 atoms, 25 k-points, with a search for the band edges over many further k-points): 4.1 min on 16 vCPUs (Intel Xeon).", "Together these used 93 vCPU-minutes."]}}